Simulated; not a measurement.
{"formula": "Pd5InBi2", "space_group": "I4/mmm", "property": "optical response and colour of a metal", "method": {"name": "r²SCAN", "program": "dft", "known_error": "In our tests on 21 metals, its reflectance near 633 nm missed the measured one by 4 percentage points in the median, but by 19 to 28 in copper, TiN and AuAl₂, and in an earlier test by 38 in VN."}, "notes": ["The spectrum is that of independent particles, without local fields or spin–orbit coupling. The free electrons' damping isn't calculated, but taken as 0.1 eV. The transitions between bands are smeared by 0.1 eV, and their lifetimes, which would smooth peaks and dips, are left out.", "A reflectance is a flat surface's at normal incidence, and the colour is that of its mirror reflection in daylight. They and ε are means over polarisations. The film is free-standing and has that mean ε, and the sunlight is AM1.5G. The sphere is far smaller than the wavelength, and a value for a range is a mean over photon energy.", "The lowest plasmon is taken as the first energy at which ε₁ rises through zero with an ε₂ under 2, or under 5 if that zero is sharp. The strongest peak of energy loss can lie far higher. Over 8 eV ε₁ often grazes zero, so the plasmon can be many eV wide, and another zero could have counted. Its energy hasn't been tested against measurement."], "values": {"unscreened_plasma_energy_of_free_electrons_eV": 4.91, "least_unscreened_plasma_energy_over_polarisations_eV": 4.82, "polarisation_of_plasmon_and_onset": "none, as they are those of the mean ε", "lowest_plasmon_eV": 11.0, "interband_onset_eV": null, "reflectance_percent": {"450 nm": 59, "550 nm": 59, "633 nm": 62, "650 nm": 62}, "permittivity_at_633_nm": {"ε1": -6.9, "ε2": 23}, "interband_ε2": {"0.5 eV": 99, "0.75 eV": 56, "1 eV": 45, "1.25 eV": 30, "1.5 eV": 25, "2 eV": 22, "3 eV": 11, "5 eV": 7.6}, "plasmonic_quality_−ε1/ε2_at_633_nm": 0.31, "colour_CIELAB": {"L*": 82, "a*": 0, "b*": 1, "C*": 1}, "sunlight_absorbed_by_an_opaque_piece_percent": 35, "daylight_through_a_10_nm_film_percent": 21, "width_of_hyperbolic_range_eV": 0.0, "absorption_of_a_small_sphere_in_water_um2_per_um3": {"400 to 700 nm": 16, "700 to 1350 nm": 4.6}, "mean_interband_ε2_from_800_to_2500_nm": 47}, "structure": {"cell": {"a": 4.733, "c": 13.317}, "sites": [["Pd", "2a", 0, 0, 0], ["Pd", "8g", 0, 0.5, 0.1115], ["In", "2b", 0, 0, 0.5], ["Bi", "4e", 0, 0, 0.2304]], "relaxed_in": "r²SCAN", "starting_structure": "a calculated one from the Alexandria database"}, "ground_state": {"method": "r²SCAN", "program": "dft", "energy_above_hull_meV_per_atom": 108, "magnetic_order": "none"}, "notes_on_the_results": {"notes": ["The free electrons' plasma energy is 4.91 eV (4.8 across c and 5.1 along c). With the transitions between bands, the lowest plasmon lies at 11.00 eV, where the mean ε₁ rises through zero and ε₂, with the free electrons' part, is 1.6.", "Up to 8 eV, the mean ε₂ of the transitions between bands has a local peak of 100 at 0.5 eV. It is already over 1 at 0.3 eV, the lowest energy that is looked at, so no onset is given. A clear window, in which it stays under 1 just above the plasmon, is looked for only where the plasmon lies under 5 eV.", "The absorption of a small sphere of it in water has no strong, clear peak between 0.5 and 5 eV, but rises to 67 μm² per μm³ by 5 eV. The sphere's plasmon needs ε₁ near −3.5 and a small ε₂."]}, "run_times": {"this_property": ["r²SCAN single point with independent-particle optics (8 atoms, 400 k-points, 200-point k-mesh for the optics, 137 bands, k·p interpolation between the k-points): 74 s on 4 vCPUs (AMD EPYC)."]}}